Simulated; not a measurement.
{"fragment": "MoO2Br2", "formula": "MoO2Br2", "covered_by": "B*, 26 in the cell, or 23.2 a nm²", "face": "Mo(110)", "about": "Part of a network of reactions for the thermal atomic layer deposition of Mo on itself. The slab was cut from the crystal at rev-vdW-DF2's lattice (a = 3.149 Å), and is 6.7 Å thick, with its lowest 50% of atoms held. In rev-vdW-DF2's tests of this slab with Cl, CO and an adatom, a finer k-mesh than the energies' moved an energy of adsorption by up to 0.03 eV (1.5%), a wider cell (where the site was the same) by 0.02 eV (0.8%), and more held layers by 0.02 eV (0.9%), where the percentages are of those energies' mean size. ", "method": "Plane-wave PAW DFT in our DFT code. rev-vdW-DF2 made the structures and vibrations, from starts that learned potentials proposed, and r²SCAN+rVV10, optB88-vdW and RPBE are single points on those structures. optB88-vdW is close kin to rev-vdW-DF2, so their agreement shows little. RPBE has no dispersion, so it binds large fragments too weakly, to the slab and to each other. A star marks what is adsorbed. Energies are electronic, with no zero-point energy unless they say so. PET-MAD ran with D3 dispersion. The slab is Mo64, with its lowest 32 atoms held, in a cell of 1.12 nm² by 27.5 Å, with a dipole correction. Its k-mesh is 2×2 shifted for structures and 3×3 for energies, which are extrapolated from a Gaussian smearing of 0.2 eV. Each energy had a search for lower electronic states. rev-vdW-DF2's also tested for a magnet, and the other methods have spin only where it found one. In a bond or a structure the slab's atoms are marked (s) and the layer's (l), and z is from the slab's highest atom under the layer alone. Atoms count as bonded within 1.22 times the sum of their covalent radii plus 0.1 Å, and hollows of different stacking aren't told apart. Wavenumbers are with the slab held still, so by the reduced mass the stretch of a bond to one of its atoms is too low, by up to about half where that atom is much the lighter. The layer is held still too, so the stretch of a heavy atom's bond to one of its light atoms can be several times too low. The layer serves as the surface. Its atoms stay near their places in the lowest arrangement found in which all touch the slab, and none of the slab's moves by over about 1.8 Å. Each energy is taken against that layer alone. Whatever the equation names is added to the whole layer. Whether such a layer would form, or last at a process's temperature, isn't tested here.", "the_layer_alone_in_rev-vdW-DF2": {"copies_by_their_bonds": {"B to 3 Mo": 22, "B to 4 Mo": 4}, "contacts_of_bonding_length_between_copies": {"B–B": 40}}, "known_errors": ["Against 9 binding energies of H, O and small molecules on Ru, Rh and Ir, derived from measurements, the mean absolute error was 0.33 eV (29% of the mean size) in rev-vdW-DF2, 0.49 (43%) in r²SCAN+rVV10, 0.33 (29%) in optB88-vdW and 0.29 (25%) in RPBE. In rev-vdW-DF2, all of them were too strong. RPBE's error is mostly that of NH₃ and two alkanes, which it binds too weakly or not at all. In rev-vdW-DF2, 7 differences between them of over 0.2 eV (0.61 on average) were 25% off, and 100% had the right sign. So rev-vdW-DF2 missed our pass mark (0.2 eV and 25%, with differences under 50% off and 85% right in sign). Trends between faces are barely tested. No measured case had a halogen, a precursor or a large ligand, or was on Mo or a compound.", "In all 26 whole reactions that were checked against tabulated enthalpies (of metal halides, carbonyls and RuO₄), all four methods put the way from the gaseous precursor to the film too far uphill, by a mean 1.6 to 1.9 eV a molecule (47% to 57% of the mean size). Their spread doesn't show this error, and how it's shared among the steps is unknown.", "That check is of clean faces. Among spectators only two values were checked, water's binding among O on Ru and CO's barrier to burning among O on Rh (with 0.44 of a layer, against the measured 0.5), and the mean absolute error was 0.18 eV (20% of the mean size) in rev-vdW-DF2, 0.33 (37%) in r²SCAN+rVV10, 0.18 (21%) in optB88-vdW and 0.27 (30%) in RPBE. These are too few for a pass.", "A lower arrangement may exist. A fragment that is no step's reactant has seldom had such a start.", "Of 161 random states and tops on covered faces, a search twice as long from another seed found one lower by over 0.1 eV for 29 (18%), by 1.12 eV at most, and only a higher one for 25. It found one for 1 of the 2 that had none.", "In 14 random cases with no spin in the narrower cells, VASP's r²SCAN+rVV10 gave the saddles' heights over their two ends within 0.008 eV of this program's on average (1.0% of their mean size), and 0.04 eV at worst."], "search": "The learned potential PET-MAD relaxed 112 starts, and then 96 changes to the lowest. The starts brought the free molecule down onto the layer, so a lower form may lie behind a barrier. Another learned potential relaxed the lowest again, with more starts. DFT relaxed 7 of the proposed structures. The given state is from one that was taken from the path of a step.", "reaction": "MoO2Br2(g) → MoO2Br2*", "its_energy_eV": {"covered": {"rev-vdW-DF2": -1.97, "r²SCAN+rVV10": -2.1, "optB88-vdW": -2.01, "RPBE": -0.44, "range": "1.66 eV, 102% of their mean size (0.13 eV without RPBE)", "signs": "agree"}, "clean": {"rev-vdW-DF2": -5.44, "r²SCAN+rVV10": -6.05, "optB88-vdW": -5.37, "RPBE": -3.3}}, "rise_from_the_clean_face_eV": {"rev-vdW-DF2": 3.47, "r²SCAN+rVV10": 3.94, "optB88-vdW": 3.36, "RPBE": 2.86, "range": "1.08 eV, 32% of their mean size (0.58 eV without RPBE)", "signs": "agree"}, "in_rev-vdW-DF2": {"bonded": "Mo to 3 B; O to 2 B", "bonded_on_the_clean_face": "Mo to 4 Mo; Br to 3 Mo; Br to 2 Mo; O to 2 Mo; O to 3 Mo", "bonds_to_the_slab_Å": {"Mo1–B(l)": [2.29, 2.39, 2.76], "O4–B(l)": [1.46, 1.49]}, "own_bonds_Å": {"Mo1–Br2": 2.53, "Mo1–Br3": 2.48, "Mo1–O4": 2.19, "Mo1–O5": 1.67}, "bader_charge_e": -1.1, "bader_charges_e": {"Mo1": 1.85, "Br2": -0.37, "Br3": -0.39, "O4": -1.53, "O5": -0.66}, "work_function_eV": {"the_layer_alone": 5.95, "with_it": 6.32}, "structure_Å": "Mo1 0.00 0.00 3.47; Br2 -2.40 0.68 3.86; Br3 0.63 2.00 4.80; O4 2.07 0.36 2.84; O5 -0.02 -1.33 4.47; B(l) 0.40 -1.36 1.55; B(l) 2.05 -0.64 1.75; B(l) -1.00 -0.35 1.44; B(l) 2.20 1.31 1.74"}, "doubts": ["Some of these results are doubtful; see the notes after them."], "notes_on_the_results": {"doubts": ["In MoO2Br2* one Mo–O bond is 2.19 Å, against another's 1.67, so that ligand has nearly left.", "On PET-MAD 97 of 112 starts of MoO2Br2* on the clean face broke up, so it may split as it lands. Its state is only the lowest that stayed whole."]}, "run_times": ["a search for a fragment's layers with the learned potential PET-MAD (90 atoms): 1,291 s on 16 vCPUs (AMD EPYC).", "anneals by molecular dynamics, and relaxations with a learned potential, and not DFT (90 atoms): 108 s on one shared H100.", "relaxations with a learned potential, and not DFT, 2 runs (90 to 95 atoms): 1 to 19 s each on one shared H100.", "rev-vdW-DF2 relaxation of a slab in our DFT code, 12 runs (90 to 95 atoms): 45 to 331 s each on 16 vCPUs (AMD EPYC, Intel Xeon).", "rev-vdW-DF2 single point on a slab in our DFT code, with a search for lower electronic states, 4 runs (90 to 95 atoms): 60 to 1,341 s each on 16 vCPUs (AMD EPYC, Intel Xeon).", "a search for a fragment's poses with the learned potential PET-MAD (95 atoms): 925 s on 16 vCPUs (Intel Xeon).", "r²SCAN+rVV10 single point on a slab in our DFT code, with a search for lower electronic states, 2 runs (90 to 95 atoms): 189 to 259 s each on 16 vCPUs (AMD EPYC, Intel Xeon).", "optB88-vdW single point on a slab in our DFT code, with a search for lower electronic states, 2 runs (90 to 95 atoms): 63 to 83 s each on 16 vCPUs (AMD EPYC, Intel Xeon).", "RPBE single point on a slab in our DFT code, with a search for lower electronic states, 2 runs (90 to 95 atoms): 63 to 106 s each on 16 vCPUs (AMD EPYC, Intel Xeon).", "rev-vdW-DF2 force constants of an adsorbate by finite differences in our DFT code (95 atoms): 759 s on 16 vCPUs (Intel Xeon)."]}